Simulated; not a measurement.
{"formula": "Ni2FeTaO6", "space_group": "R3", "property": "piezoelectric response", "method": {"name": "r²SCAN+U (U = 2.4 eV on Ni and 2.5 eV on Fe), from the Berry phases and stresses of strained cells, the Born charges and the vibrations at Γ, at 0 K, with those charges from Berry phases, and with the electronic permittivity in HSE06, in its magnetic order", "program": "dft", "known_error": "In our tests of r²SCAN on three crystals like wurtzite, d₃₃ was 2 to 20% from the measured one, and a soft crystal's coefficients, or those whose electrons' and atoms' parts largely cancel, can be much further off; none of those tests was on a magnet."}, "notes": ["Perturbation theory here doesn't take r²SCAN with spin, so the electronic permittivity, on which k² and g rest in part, is HSE06's. In our tests HSE06's electronic permittivity was 5% below the measured one in MnO, and 7 to 25% below PBEsol+U's in four oxides.", "The coefficients are the independent ones of one domain, in Voigt's notation, with x along a and y in the plane of a and b. e is for a held strain, and d for a free crystal. Both change sign in the inverted crystal.", "The values leave out spin–orbit coupling.", "The remaining notes are on the crystal's structure and ground state.", "In our tests on oxides, the gap in r²SCAN with a U missed measured ones by 0.5 eV on average, and was about as often too wide as too narrow.", "r²SCAN+U can choose the wrong magnetic order, or give one to a crystal that really has none."], "values": {"largest_longitudinal_e_C_per_m2": 1.74, "largest_longitudinal_d_pC_per_N": 9.9, "largest_shear_d_pC_per_N": 20.3, "size_of_hydrostatic_d_pC_per_N": 2.7, "largest_longitudinal_g_mV_m_per_N": 52.1, "largest_thickness_coupling_k2_percent": 5.6, "largest_shear_thickness_coupling_k2_percent": 14.2, "largest_clamped_film_e31f_C_per_m2": 1.66, "largest_harvesting_figure_GPa": 15.3, "e_C_per_m2": {"e11": 0.04, "e14": 0.28, "e15": 1.45, "e22": 0.58, "e31": 0.41, "e33": 0.74}, "d_pC_per_N": {"d11": 0.2, "d14": 3.6, "d15": 18.7, "d22": 3.9, "d31": 0.2, "d33": 2.3}, "elastic_constants_GPa": {"C11": 325, "C12": 149, "C13": 140, "C33": 297, "C44": 79.8, "C14": 5.5, "C15": -0.3}}, "structure": {"cell": {"a": 5.096, "c": 13.963}, "sites": [["Ni", "3a", 0, 0, 0], ["Ni", "3a", 0, 0, 0.4995], ["Fe", "3a", 0, 0, 0.7064], ["Ta", "3a", 0, 0, 0.2026], ["O", "9b", 0.032, 0.347, 0.2675], ["O", "9b", 0.0367, 0.6797, 0.769]], "relaxed_in": "r²SCAN+U (U = 2.4 eV on Ni and 2.5 eV on Fe)", "starting_structure": "a calculated one from the Alexandria database"}, "ground_state": {"method": "r²SCAN+U", "program": "dft", "energy_above_hull_meV_per_atom": 32, "magnetic_order": "antiferromagnetic"}, "notes_on_the_results": {"notes": ["The longitudinal e is largest in size along (x, y, z) = (0.00, 0.82, 0.57), at +1.74 C/m². Of that, −0.10 comes from the electrons with the atoms held, and +1.84 from the atoms' shifts.", "A plate's most nearly longitudinal thickness vibration has a coupling k² of up to 5.6%, with the plate's normal along (x, y, z) = (0.00, 0.81, 0.58). Along it, the static permittivity with the cell held is 18.8, and the stiffness against stretching is 303 GPa. A shear thickness vibration's k² is up to 14.2%, with the normal along (x, y, z) = (0.00, −1.00, 0.09). Its motion is along (x, y, z) = (0.02, 0.09, 1.00), with an e of 1.48 C/m² in size and a stiffness at zero field of 79.0 GPa. The static permittivity along that normal is 18.9.", "In a film that its substrate holds in the plane, the transverse coefficient e₃₁,f, which is the charge on its faces for a stretch in the plane, is up to 1.66 C/m² in size, with the film's normal along (x, y, z) = (−0.27, 0.81, 0.52). With that normal, e₃₁,f is −1.66 C/m² for a stretch along (x, y, z) = (0.60, −0.28, 0.75), against −0.66 for one across that. Of the −1.66, +0.13 comes from the electrons with the atoms held, and −1.79 from the atoms' shifts. The harvesting figure e₃₁,f²/ε is up to 15.3 GPa, with the normal along (x, y, z) = (−0.28, 0.80, 0.53), where the film's relative permittivity is 20.2.", "In size, the largest longitudinal d is 9.9 pC/N, along (x, y, z) = (0.00, 0.85, 0.53). The largest voltage coefficient g of a plate with electrodes on its faces, which is d over the free crystal's permittivity, both along its normal, is 52.1 mV m/N, along (x, y, z) = (0.00, 0.83, 0.56). The largest shear coefficient of any cut is 20.3 pC/N in size, with the field along a, and the shear in a plane that contains the field. The hydrostatic coefficient, which is the polarisation that an equal pressure on all sides gives, is 2.7 pC/N in size. For a field along the polar axis, in whichever sense gives the larger result, the least of the three principal strain coefficients is 0.2 pC/N. That is no further from zero than its error of 0.8 pC/N, so its sign isn't settled.", "For comparison, the crystal was relaxed again and calculated wholly in PBEsol, with a U of 3.5 eV on Fe and 6.2 eV on Ni. Its volume there is 0.2% smaller. Its gap on the k-mesh is then 2.26 eV. That gives a largest longitudinal e of 1.78 C/m² and d of 11.2 pC/N. That relaxation, and any run in PBEsol with phonons or Berry phases, count in this record's times, but not in its values."]}, "run_times": {"this_property": ["r²SCAN+U finite-difference Γ-point phonons with their ground state (20 atoms, 81 k-points, spin-polarised): 8.0 min on 16 vCPUs (Intel Xeon).", "r²SCAN+U single point with Berry-phase polarisation, 26 runs (20 atoms, spin-polarised): from 10 s (5×5×5 k-mesh) to 1.9 min (6×6×6 k-mesh) on 16 vCPUs, summing to 31 min.", "HSE06 single point (20 atoms, 25 k-points, spin-polarised): 40 s on 16 vCPUs (Intel Xeon).", "HSE06 DFPT permittivity and Born charges with their ground state (20 atoms, 25 k-points, further k-points of its own for the field's response, spin-polarised): 3.8 min on 32 vCPUs (Intel Xeon).", "PBEsol+U single point (20 atoms, 49 k-points, spin-polarised): 14 s on 4 vCPUs (AMD EPYC).", "PBEsol+U single point (20 atoms, 242 k-points, spin-polarised): 14 s on 16 vCPUs (AMD EPYC).", "PBEsol+U relaxation (20 atoms, 49 k-points, spin-polarised, 5 steps): 8 s on 16 vCPUs (AMD EPYC).", "PBEsol+U single point with band energies, 3 runs (20 atoms, 242 k-points, spin-polarised): from 15 s (bands at 15 k-points) to 21 s (bands at 48 k-points) on 16 vCPUs (AMD EPYC), summing to 53 s.", "PBEsol+U DFPT Γ-point phonons, permittivity and Born charges with their ground state (20 atoms, 81 k-points, further k-points of its own for the field's response, spin-polarised): 3.0 min on 16 vCPUs (Intel Xeon).", "PBEsol+U single point with Berry-phase polarisation (20 atoms, 5×5×5 k-mesh, spin-polarised): 29 s on 4 vCPUs (Intel Xeon).", "PBEsol+U single point with Berry-phase polarisation, 4 runs (20 atoms, 5×5×5 k-mesh, spin-polarised): 15 to 37 s each on 16 vCPUs (Intel Xeon), summing to 1.9 min.", "Together these used 14 vCPU-hours."]}}